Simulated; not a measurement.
{"formula": "Hf2Ni3AgAl2", "space_group": "P3m1", "property": "electric field gradients and quadrupole couplings", "method": {"name": "r²SCAN", "program": "our DFT code", "known_error": "In our tests on 74 crystals, 83 quadrupole couplings of various elements lay typically 10% from the measured ones, and within 25% four times in five, though small ones can be far off."}, "notes": ["The gradients are for atoms at rest. Vzz is the tensor's principal value of largest size. A coupling is the size of eQVzz/h, for the isotope's tabulated quadrupole moment Q (Stone, IAEA, INDC(NDS)-0833, 2021). A site's number counts its element's sites in the structure's order.", "Spin–orbit coupling is left out, which can move the gradients at and beside Hf. In our tests it moved some heavy elements' by next to nothing, and Bi's in Bi₂Se₃ by over half."], "caution": "Some of these results are doubtful; see the notes after them.", "values": {"sites": {"Hf1": {"Vzz_1e21_V_per_m2": -15.3, "asymmetry": 0.0, "isotope": "177Hf", "quadrupole_coupling_size_MHz": 1247, "highest_NQR_line_MHz": 267}, "Hf2": {"Vzz_1e21_V_per_m2": -15.5, "asymmetry": 0.0, "isotope": "177Hf", "quadrupole_coupling_size_MHz": 1265, "highest_NQR_line_MHz": 271}, "Ni1": {"Vzz_1e21_V_per_m2": -0.5, "asymmetry": 0.0, "isotope": "61Ni", "quadrupole_coupling_size_MHz": 1.95, "highest_NQR_line_MHz": 0.973}, "Ni2": {"Vzz_1e21_V_per_m2": -0.31, "asymmetry": 0.0, "isotope": "61Ni", "quadrupole_coupling_size_MHz": 1.23, "highest_NQR_line_MHz": 0.614}, "Ni3": {"Vzz_1e21_V_per_m2": -1.88, "asymmetry": 0.0, "isotope": "61Ni", "quadrupole_coupling_size_MHz": 7.36, "highest_NQR_line_MHz": 3.68}, "Ag": {"Vzz_1e21_V_per_m2": -6.45, "asymmetry": 0.0}, "Al1": {"Vzz_1e21_V_per_m2": 4.18, "asymmetry": 0.0, "Vzz_axis": "along c", "isotope": "27Al", "quadrupole_coupling_size_MHz": 14.8, "highest_NQR_line_MHz": 4.45}, "Al2": {"Vzz_1e21_V_per_m2": 4.46, "asymmetry": 0.0, "Vzz_axis": "along c", "isotope": "27Al", "quadrupole_coupling_size_MHz": 15.8, "highest_NQR_line_MHz": 4.74}}}, "structure": {"cell": {"a": 4.141, "c": 8.185}, "sites": [["Hf", "1a", 0, 0, 0], ["Hf", "1b", "1/3", "2/3", 0.4666], ["Ni", "1a", 0, 0, 0.313], ["Ni", "1a", 0, 0, 0.6403], ["Ni", "1b", "1/3", "2/3", 0.1473], ["Ag", "1b", "1/3", "2/3", 0.8166], ["Al", "1c", "2/3", "1/3", 0.2346], ["Al", "1c", "2/3", "1/3", 0.6871]], "relaxed_in": "r²SCAN", "starting_structure": "a calculated one from the Open Quantum Materials Database"}, "ground_state": {"method": "r²SCAN", "program": "our DFT code", "energy_above_hull_meV_per_atom": 81, "magnetic_order": "none"}, "notes_on_the_results": {"notes": ["By Löwdin's projections, Al1's p orbital along the axis of Vzz holds 0.77 electrons, and the two across it 0.96 each on average; Al2's p orbital along the axis of Vzz holds 0.78 electrons, and the two across it 0.98 each on average. These counts move charge from anions to cations, so they compare only between sites with like neighbours, and to about 0.03 electron. In our tests such counts followed large changes of a gradient, but not always those of about 10%.", "The gradient at Ni1, Ni2 and Ni3 is less sure than the known error says. In our repeats of gradients over 0.3 × 10²¹ V/m² that passed our other checks, our DFT code's and VASP's sizes differed by over a quarter at 17 of 48 sites of Ni and 12 of 44 of Ir, against 4% of all others.", "At Hf1, Hf2, Ni1, Ni2, Ni3 and Ag, a coarser mesh of k-points may change the gradient by up to a quarter, or by 0.04 × 10²¹ V/m² where it is small."]}, "run_times": {"this_property": ["Our DFT code, r²SCAN single point with electric field gradients, 2 runs (8 atoms): 35 s (1,800 k-points) and 46 s (4,000 k-points) on 16 vCPUs.", "Our DFT code, r²SCAN single point (8 atoms, 882 k-points): 60 s on 4 vCPUs (AMD EPYC).", "Together these used 26 vCPU-minutes."]}}